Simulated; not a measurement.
{"defect": "a vacancy of N", "passivant": "Cl", "place": "0.5 Å into the GaN from interface 1, GaN(1-100) under SiO₂", "stack": "SiO₂ on GaN(1-100)", "series": ["the passivants of one N vacancy (at N148, a vacancy of N) in a stack of SiO₂ on GaN(1-100), by the passivant"], "model": "The clean cell has 269 atoms and is 12.7 × 10.4 Å in the plane. It repeats 13 Å of GaN and 12 Å of amorphous SiO₂, with no vacuum. In the plane the GaN has r²SCAN's lattice constant (a = 3.184 Å). The film is one small, fully bonded network of about 2.2 g/cm³, which stands in for the glass. Each face has seven Ga–O and seven N–Si bonds to the film. The cell is one of 48 networks that were annealed by switching bonds under a model of springs, with four H atoms on chosen sorts of site. The learned potential PET-MAD relaxed the lowest, and r²SCAN chose among eight for a low energy, a clean gap, a small field in the channel and a usual density. The cell was aged until 47 anneals and pushes with PET-MAD proposed nothing that r²SCAN put 0.01 eV lower. r²SCAN then relaxed its atoms and its period. A real interface has many local structures, and this is only one.", "method": "Plane-wave PAW DFT in our DFT code, with waves that fade out about a cutoff of 510 eV and end at 561, the one k-point (¼, ¼, ¼) and 0.01 eV of Gaussian smearing. The meta-GGA r²SCAN and the screened hybrid HSE06 each relaxed all the atoms, at a fixed lattice. The learned potential PET-MAD, which knows no charge, relaxed 118 starts of the bare defect and 52 with the passivant, and proposed their forms. Rough neutral single points, and then the relaxed states' orbitals, suggested which charges could be stable with the Fermi level between about -0.9 and 4.8 eV on HSE06's scale below. No charge past ±4 was tried, nor past ±2 in a cell that differs from the clean one only by an O atom or an added H. r²SCAN relaxed the likeliest forms, and any that were built by rule, with the charge +3, +2, +1, 0, −1, −2 or −3 when bare and +2, +1 or 0 with the passivant. In each charge that the bare defect or the passivated one held, it also relaxed any new form among the lowest two that another learned potential found from those forms and 32 or more distortions. For the bare and the passivated defect that search had two rounds, whose starts and forms are counted together, repeats included. The second had more and other distortions, and handed up to twice as many forms to r²SCAN. In the end each charge's Gaussian was moved across the layers from the defect's centre, by its fitted dipole over that charge and by 4 Å at most. The dipole was fitted again there, and that correction is the one used unless it gave a lower energy. The forms were then ranked again. HSE06 relaxed the lowest of them, and further starts. Each charge's lowest state was then solved again with a free spin and a search for lower electronic states. A charge counts only if it stays at the defect, and its periodic images are removed by this study's own solution of Komsa and Pasquarello's model for layered dielectrics. The single points are only of the charges that HSE06 holds. So small a cell can't show a shallow level. A layer's band edges are calculated apart, in the same functional on a k-mesh, and lined up by the potential at its inner atoms. They are the bulk material's, and lack a thin layer's confinement, though a monolayer's are those of the lone sheet. A crystal's have r²SCAN's shift from spin–orbit coupling, which nothing else has, and a glass's lie in the tails of its bands. No energy has vibrations or temperature.", "known_errors": "Against 10 measured activation energies of H₂'s reaction with dangling bonds and of the H's loss, with zero-point terms, HSE06 was 0.35 eV off on average (16% of their size). That missed our marks, but beat predicting no change between like cases. The others' mean misses were: HISS 0.36 eV (17%), r²SCAN 0.39 eV (18%). At the Si and Ge of a channel, its barriers counted from H₂ in the gas were on average 0.33 eV too low (21%), and its energies to free an H atom 0.48 eV too high (18%). Some of the measured barriers count from H₂ dissolved in the oxide, which could move that first error by 0.1 eV (6%) either way. Those are all in Si, SiGe, SiC or SiO₂, and no other material's, passivant's or step's energy was checked. r²SCAN's anharmonic X–H stretches were on average 2.6% from 12 measured ones, some of them on free surfaces. That failed our check, as it did no better between like cases than predicting no change. Against 10 measured levels of dangling bonds at Si and SiC under SiO₂, HSE06 was 0.58 eV off on average (28% of the gap). That failed our check, as it did no better between like cases than predicting no change. On Si its +1/0 levels were on average 0.31 eV too low (28%), and its 0/−1 levels 0.13 eV too high (12%). On the hollow site, which was tried afterwards, its +1/0 level was 0.43 eV too low (13%), and its 0/−1 level 0.92 eV too high (28%). Against 46 measured levels of main-group defects in bulk crystals, placed in the middle of such stacks' channels, HSE06 gave a value for 43, and was 0.13 eV off on average (7% of the gap). That missed our marks, but beat predicting no change between like cases. Against 24 measured levels of transition metals placed likewise, HSE06 was 0.18 eV off on average (13% of the gap). That passed our check. Against 9 measured levels in insulators, which are less surely assigned, HSE06 gave a value for 7, and was 0.54 eV off on average (8% of the insulator's calculated gap), mostly too low. That missed our marks, but beat predicting no change between like cases. Against 36 measured valence offsets at insulators, HSE06 was 0.73 eV off on average (36% of their size), mostly too low. That missed our marks, but beat predicting no change between like cases. HSE06's isotropic hyperfine couplings were a median of 22% from 9 measured ones. That missed our marks, but beat predicting no change between like cases. A 4×4 k-mesh moved r²SCAN's formation energies of seven defects by up to 0.03 eV (about 1%) in a stack on Si that is 12 Å wide, and a Si vacancy's by 0.18 eV (about 5%) in one of 11 Å. The search for forms had one round unless the method says two, and it can miss a lower one, above all in a glass. After one round, a harder search put some charge over 0.1 eV lower in r²SCAN in 18 of 70 random defects, by 0.55 eV on average (19% of those formation energies) and up to 1.3. After two, a third round did so in 8 of 50 others, by 0.47 eV on average (23% of those formation energies) and up to 1.0. A state with fewer than two unpaired electrons had our DFT code's light search for lower electronic states, and its standard one lowered none of 180 such states. In 139 defects, VASP's r²SCAN levels on the same structures differed by 0.02 eV on average (0.8% of the first layer's HSE06 gap). In 73 cases drawn at random, a wider search from another seed found a passivated form over 0.1 eV lower in r²SCAN for 21, by up to 3.44 eV (74% of its binding energy). In 69 cases, VASP's r²SCAN binding energy on the same structures differed by 0.03 eV on average (0.5%).", "notes": ["At a level outside the gap of GaN, one of the two charges would in time give its carrier to those bands. It stays at the defect here, since this thin cell's gap is wider or its own atoms hold it.", "Bare: In HSE06's charge +3 a neighbouring O has moved into the vacant site and left its own, which makes another defect. So a level between such a charge and another joins two different defects.", "Bare: In HSE06 these atoms have left their sites in the clean stack, by up to 3.0 Å: in charge +3, Si183; in charge +2, +1 and 0, Si183 and O200. The energies and levels of such a charge include that rearrangement.", "With the passivant: In HSE06 these atoms have left their sites in the clean stack, by up to 2.4 Å: in charge +2, Si183 and O212; in charge +1 and 0, Cl270 and O212. The energies and levels of such a charge include that rearrangement.", "With the passivant: The defect may have further levels in its own layer's wider gap, since a charge whose orbital lies in the bands of GaN can't be kept on it here.", "With the passivant: In charge +1 it lies 1.0 Å into the amorphous SiO₂ from interface 1, GaN(1-100) under SiO₂.", "With the passivant: In charge 0 it lies 1.1 Å into the amorphous SiO₂ from interface 1, GaN(1-100) under SiO₂."], "conventions": "Edges, levels and orbitals count from each functional's own valence edge of GaN, where that layer comes nearest to the bare defect. A built-in field makes that edge vary with depth, which moves any energy that changes the charge. A binding energy is what it takes to remove the passivant, and a reaction energy is negative where passivation gives energy off. An energy at an edge or at mid-gap has the Fermi level there in GaN, and each defect in its lowest held charge. Atoms keep their numbers in the clean stack, added ones follow those, and z runs across the layers. Each near atom is at its periodic image nearest the defect, so a bond may cross the cell's edge. An IAO charge is an atom's charge in our DFT code's intrinsic atomic orbitals.", "band_edges_eV": {"HSE06": {"GaN": {"valence": 0.0, "conduction": 3.21}, "amorphous SiO₂": {"valence": -0.89, "conduction": 6.58}}, "HISS": {"GaN": {"valence": 0.0, "conduction": 4.06}, "amorphous SiO₂": {"valence": -1.15, "conduction": 7.39}}, "TASK": {"GaN": {"valence": 0.0, "conduction": 3.11}, "amorphous SiO₂": {"valence": -0.74, "conduction": 7.75}}, "r²SCAN": {"GaN": {"valence": 0.0, "conduction": 2.36}, "amorphous SiO₂": {"valence": -0.61, "conduction": 5.75}}, "G₀W₀ from HSE06, in the bulk crystal, on HSE06's scale, with no like correction to the defect's levels": {"known_error": "G₀W₀'s edges aren't shown to be better than the hybrids'. It has no vertex terms or vibrations, its gap of Si is 1.41 eV, or 26% over the 1.12 measured at room temperature, and a start from r²SCAN made seven crystals' gaps 6 to 15% narrower.", "GaN": {"valence": -0.8, "conduction": 3.11}}}, "binding_energy_eV": {"against a free Cl atom": {"with both in charge +2": {"HSE06": 3.3, "HISS": 3.53, "r²SCAN": 3.49}, "with both in charge +1": {"HSE06": 1.35, "HISS": 1.36, "r²SCAN": 1.66}, "at the valence edge": {"HSE06": 1.42, "HISS": 1.19, "r²SCAN": 2.32}, "at mid-gap": {"HSE06": 3.03, "HISS": 3.2, "r²SCAN": 3.13}, "at the conduction edge": {"HSE06": 2.64, "HISS": 2.49}}}, "reaction_energy_at_mid-gap_eV": {"exchanging atoms with Cl₂ molecules": {"HSE06": -1.72, "HISS": -1.99, "r²SCAN": -1.84}, "from HCl, giving off 1/2 H₂": {"HSE06": -0.74}}, "effect on the gap of GaN": {"bare, it has a deep level in the gap; with the passivant, it has a deep level in the gap": ["HSE06", "HISS", "TASK", "r²SCAN"]}, "lowest_held_charges_as_the_Fermi_level_rises_through_that_gap": {"bare": {"HSE06": ["+3", "+1", "0", "−1"], "HISS": ["+3", "+1", "0", "−1"], "TASK": ["+3", "+1", "−1"]}, "passivated": {"HSE06": ["+2", "0"], "HISS": ["+2", "0"], "TASK": ["+2", "0"], "r²SCAN": ["+2", "0"]}}, "charge_transition_levels_eV": {"bare": {"+3/+2, which are never the lowest together in HSE06": {"HSE06": 1.88, "HISS": 2.34, "TASK": 1.44, "r²SCAN": 1.17}, "+3/+1": {"HSE06": 1.61, "HISS": 2.02, "TASK": 1.19}, "+2/+1, which are never the lowest together in HSE06": {"HSE06": 1.34, "HISS": 1.7, "TASK": 0.95, "r²SCAN": 0.82}, "−1/−2": {"HSE06": 4.14, "HISS": 4.66, "TASK": 3.78, "r²SCAN": 3.49}, "−2/−3": {"HSE06": 4.67, "HISS": 5.31, "TASK": 4.39}}, "passivated": {"+2/+1, which are never the lowest together in HSE06": {"HSE06": 3.29, "HISS": 3.86, "TASK": 2.64, "r²SCAN": 2.65}, "+2/0": {"HSE06": 2.34, "HISS": 2.82, "TASK": 1.76, "r²SCAN": 1.75}, "+1/0, which are never the lowest together in HSE06": {"HSE06": 1.4, "HISS": 1.77, "TASK": 0.89, "r²SCAN": 0.86}}}, "agreement_of_the_functionals": {"spread_of_the_binding_energy_at_mid-gap": "0.17 eV, or 6% of HSE06's binding energy", "all_give_the_reaction_with_the_elements_one_sign": true}, "bare_at_mid-gap_in_HSE06": [{"charge": "+3", "net_spin_moment_mu_B": 0, "atoms": [{"atom": "Si183", "bonds_angstrom": {"O208": 1.566, "O212": 1.57, "O227": 1.642, "O211": 1.76}, "bond_angles_degrees": [86.8, 106.8, 108.8, 110.0, 118.8, 124.9], "iao_charge": 1.84, "iao_charge_in_the_clean_stack": 1.72}, {"atom": "Ga147", "bonds_angstrom": {"O266": 1.83, "O200": 1.914, "N130": 1.915, "N142": 1.948}, "bond_angles_degrees": [102.8, 104.4, 105.5, 107.4, 112.2, 124.5], "iao_charge": 1.04, "iao_charge_in_the_clean_stack": 0.96}, {"atom": "Ga131", "bonds_angstrom": {"O200": 1.922, "N132": 1.943, "N119": 1.974, "N155": 2.051}, "bond_angles_degrees": [102.5, 103.2, 110.6, 111.4, 111.5, 117.2], "iao_charge": 0.95, "iao_charge_in_the_clean_stack": 0.88}, {"atom": "Ga143", "bonds_angstrom": {"O200": 1.914, "N128": 1.922, "N144": 1.936, "N160": 1.98}, "bond_angles_degrees": [106.3, 107.0, 109.1, 109.4, 111.3, 113.8], "iao_charge": 0.94, "iao_charge_in_the_clean_stack": 0.85}, {"atom": "Ga145", "bonds_angstrom": {"N132": 1.853, "N144": 1.865, "N146": 1.887}, "bond_angles_degrees": [116.7, 116.8, 117.2], "iao_charge": 1.0}, {"atom": "O200", "bonds_angstrom": {"Ga147": 1.914, "Ga143": 1.914, "Ga131": 1.922}, "bond_angles_degrees": [111.7, 113.5, 114.7], "iao_charge": -0.74, "iao_charge_in_the_clean_stack": -0.86}, {"atom": "Ga159", "bonds_angstrom": {"N136": 1.876, "N142": 1.882, "N160": 1.917}, "bond_angles_degrees": [113.7, 115.1, 118.9]}, {"atom": "O227", "bonds_angstrom": {"Si183": 1.642, "Si167": 1.655}, "bond_angles_degrees": [95.3], "iao_charge": -0.9}], "distances_across_the_defect_angstrom": {"Ga147–Ga131": 3.17, "Ga131–Ga143": 3.21, "Ga147–Ga143": 3.22, "Si183–Ga147": 4.04, "Si183–Ga143": 4.55, "Si183–Ga131": 5.59}, "new_bonds_angstrom": {"Ga131–O200": 1.92, "Ga143–O200": 1.91, "Ga147–O200": 1.91, "Si183–O211": 1.76, "Si183–O227": 1.64}, "broken_bonds_angstrom": {"Ga145–O200": 3.45, "Si183–O200": 3.97}, "largest_move_of_a_host_atom_angstrom": {"within 5 Å": 2.82, "beyond": 0.67}, "included_correction_for_periodic_images_eV": 1.26}], "higher_forms_with_the_passivant": {"charge +2": {"r²SCAN": [{"net_spin_moment_mu_B": 0, "new_bonds_angstrom": {"Ga131–Cl270": 2.41, "Ga143–Cl270": 2.49, "Ga147–Cl270": 2.29}}, {"eV_higher": 0.95, "net_spin_moment_mu_B": 0, "new_bonds_angstrom": {"Ga131–Cl270": 2.46, "Ga143–Cl270": 2.51, "Ga147–Cl270": 2.32, "Si183–Cl270": 2.46}}]}, "charge +1": {"r²SCAN": [{"eV_higher": 0.29, "net_spin_moment_mu_B": 1, "new_bonds_angstrom": {"Ga131–Cl270": 2.37, "Ga143–Cl270": 2.45, "Ga147–Cl270": 2.27}}, {"eV_higher": 0.58, "net_spin_moment_mu_B": 1, "new_bonds_angstrom": {"Ga131–Ga137": 2.64, "Ga131–Cl270": 2.62, "Ga143–Cl270": 2.51, "Ga147–Cl270": 2.32, "Si183–Cl270": 2.36}}, {"eV_higher": 0.69, "net_spin_moment_mu_B": 1, "new_bonds_angstrom": {"Ga131–Ga137": 2.69, "Ga131–Cl270": 2.59, "Ga143–Cl270": 2.54, "Ga147–Cl270": 2.32, "Si183–Cl270": 2.54}}]}, "charge 0": {"r²SCAN": [{"eV_higher": 1.9, "net_spin_moment_mu_B": 0, "new_bonds_angstrom": {"Ga131–Ga137": 2.48, "Ga143–Cl270": 2.54, "Ga147–Cl270": 2.32, "Si183–Cl270": 2.3}, "broken_bonds_angstrom": {"Ga131–N155": 2.8}}, {"eV_higher": 2.66, "net_spin_moment_mu_B": 0, "new_bonds_angstrom": {"Ga131–Cl270": 2.21, "Ga143–Cl270": 2.19, "Ga147–O212": 1.85, "Si183–Si185": 2.33}, "broken_bonds_angstrom": {"Si185–O212": 3.19}}]}}, "run_times": ["r²SCAN relaxation in our DFT code, 52 runs (268 to 269 atoms): 61 to 1,391 s each on 16 vCPUs (AMD EPYC, Intel Xeon).", "search of the defect's forms with the learned potential PET-MAD, 4 runs (268 to 269 atoms): 208 to 604 s each on 16 vCPUs (AMD EPYC, Intel Xeon).", "r²SCAN single point with a search for lower states in our DFT code, 7 runs (268 to 269 atoms): 144 to 697 s each on 16 vCPUs (AMD EPYC, Intel Xeon).", "r²SCAN rough single points on the proposed forms in our DFT code, 13 runs (268 to 269 atoms): 52 to 190 s each on 16 vCPUs (AMD EPYC, AMD EPYC 9755, Intel Xeon).", "relaxations with a learned potential, and not DFT, 18 runs (268 to 269 atoms): 7 to 23 s each on one shared H100.", "HSE06 relaxation in our DFT code (269 atoms): 459 s on 16 vCPUs (AMD EPYC).", "HSE06 single point with a search for lower states in our DFT code, 6 runs (268 to 269 atoms): 38 to 82 s each on one H200.", "HSE06 relaxation in our DFT code, 6 runs (268 atoms): 17 to 37 s each on one H200.", "HSE06 relaxation in our DFT code, 5 runs (268 to 269 atoms): 18 to 38 s each on one H100.", "HSE06 single point with a search for lower states in our DFT code, 5 runs (268 to 269 atoms): 42 to 70 s each on one H100.", "r²SCAN relaxation in our DFT code, 20 runs (269 atoms): 12 to 30 s each on one H100.", "r²SCAN single point with a search for lower states in our DFT code, 4 runs (269 atoms): 13 to 27 s each on one H100.", "HISS single point with a search for lower states in our DFT code, 7 runs (268 to 269 atoms): 60 to 89 s each on one H100.", "HISS single point with a search for lower states in our DFT code, 4 runs (268 to 269 atoms): 59 to 131 s each on one H200.", "TASK single point with a search for lower states in our DFT code, 8 runs (268 to 269 atoms): 142 to 683 s each on 16 vCPUs (AMD EPYC).", "TASK single point with a search for lower states in our DFT code, 3 runs (269 atoms): 14 to 19 s each on one H100."]}